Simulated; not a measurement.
{"formula": "Mg8Mn3O11", "space_group": "R-3m", "property": "orbital make-up of the electronic states", "method": {"name": "r²SCAN+U (U = 1.7 eV on Mn), with Löwdin's projections of the states", "program": "our DFT code", "known_error": "In our tests on eleven compounds of Cr to Ni, VASP's U, which acts on other orbitals than our DFT code's, gave the d states 1 to 9 points more of the valence edge, in one made the lowest empty state another band's, and moved the d states' centre up by up to 0.4 eV and the anion's p down by up to 0.6 in the five where those were compared, while another choice of orbitals often changes a share by 10 to 60% of itself."}, "notes": ["Our DFT code projects the states on free atoms' orbitals, made orthogonal by Löwdin's method, and our own script averages over energy, so counts and shares are approximate.", "A shell's centre is the mean energy of the middle 80% of its filled states, over all its element's atoms, and its marks are the means around their 10% and 90% points. Its count includes its share of the bonds, so a formally empty shell has one too.", "What a shell has below the lowest energy that is counted, as in the 2s bands of N, O and F, is left out, so its count can be short.", "Energies are from the valence-band top, and states are counted down to −12 eV. A shell may have gaps between its marks, so its centre is a mean and needn't be a level. Weight in a distant band can pull a mark far out, and the centre too.", "The U lowers the filled states of the shell that it acts on and raises the empty ones, so these figures depend on its size.", "The shares of the highest filled and the lowest empty state are means over any states that are degenerate with them. Those within 0.3 eV can differ, since a flatter band nearby can outweigh that state.", "The remaining notes are on the crystal's structure and ground state.", "A non-collinear magnetic order, of which none was calculated, may be lower.", "In our tests on oxides of divalent Mn or Ni, the gap in r²SCAN with a U was mostly too narrow, by up to 1.8 eV.", "r²SCAN+U can choose the wrong magnetic order, or give one to a crystal that really has none."], "caution": "Some of these results are doubtful; see the notes after them.", "values": {"filled_shells": {"Mn 3d": {"electrons_per_atom": 5.2, "centre_eV": -2.6, "lower_mark_eV": -5.1, "upper_mark_eV": -0.2}, "O 2p": {"electrons_per_atom": 5.5, "centre_eV": -3.51, "lower_mark_eV": -5.5, "upper_mark_eV": -1.7}}, "shares_within_0.3_eV_of_the_valence_band_top_percent": {"Mn 3d": 49, "O 2p": 47, "the rest": 3}, "shares_within_0.3_eV_of_the_conduction_band_bottom_percent": {"Mn 3d": 7, "O 2p": 7, "the rest": 86}, "shares_of_the_highest_filled_state_percent": {"O 2p": 52, "Mn 3d": 45, "the rest": 3}, "shares_of_the_lowest_empty_state_percent": {"O 2p": 3, "Mn 3d": 3, "the rest": 94}}, "structure": {"cell": {"a": 3.013, "c": 81.915}, "sites": [["Mg", "6c", 0, 0, 0.1814], ["Mg", "6c", 0, 0, 0.2728], ["Mg", "6c", 0, 0, 0.3643], ["Mg", "6c", 0, 0, 0.4557], ["Mn", "3a", 0, 0, 0], ["Mn", "6c", 0, 0, 0.0914], ["O", "3b", 0, 0, 0.5], ["O", "6c", 0, 0, 0.0457], ["O", "6c", 0, 0, 0.1372], ["O", "6c", 0, 0, 0.2254], ["O", "6c", 0, 0, 0.3168], ["O", "6c", 0, 0, 0.4083]], "relaxed_in": "r²SCAN+U (U = 1.7 eV on Mn)", "starting_structure": "a calculated one from the Materials Project"}, "ground_state": {"method": "r²SCAN+U", "program": "our DFT code", "energy_above_hull_meV_per_atom": 14, "magnetic_order": "antiferromagnetic"}, "notes_on_the_results": {"notes": ["The rest of the states lies in shells that aren't named, such as most elements' outer s, or in no orbital, as between the atoms. At the conduction-band bottom it is so large that the named shells are a poor description. Most metals' empty p shells aren't projected on, so their neighbours' counts and shares take in part of that weight."]}, "run_times": {"this_property": ["Our DFT code, r²SCAN+U single point with density of states (44 atoms, 320 k-points, 3,564-point k-mesh for the density of states, spin-polarised): 14 min on 16 vCPUs (AMD EPYC)."]}}